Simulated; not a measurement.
{"formula": "Li2CaCeBr8", "space_group": "P-1", "property": "spin–orbit splittings at the band edges", "method": {"name": "r²SCAN with spin–orbit coupling", "program": "dft", "known_error": "In our tests on 11 semiconductors with no atom heavier than tellurium, r²SCAN's split-off energies were typically 5% under the measured ones (in Carrier and Wei, arXiv:cond-mat/0403409), while its gaps are usually too narrow, and its spin splittings have had only one test against measurement (Sakano et al., arXiv:1205.3005)."}, "notes": ["The bands, and so the gap, were made self-consistent with spin–orbit coupling, with no atom moved.", "The crystal has an inversion, which with time reversal keeps every level twofold, so no band's spins are split.", "Coordinates of k are in the reciprocal axes of the conventional cell.", "The remaining notes are on the crystal's structure and ground state.", "r²SCAN leaves the 4f electron of trivalent Ce at the Fermi level, which can make an insulator a metal. A partly filled 4f shell has several states in r²SCAN, and a calculation can end in one that is up to 0.1 eV per atom above the lowest.", "The gap of a halide in r²SCAN+rVV10 is typically 25 to 35% too narrow, by our tests."], "caution": "The crystal's structure or ground state is in some doubt; see the notes after the results.", "values": {"r²SCAN_gap_without_the_coupling_eV": 1.12, "r²SCAN_gap_with_the_coupling_eV": 1.0, "valence_top_at": "Γ", "conduction_bottom_at": "zone-boundary point k = (0.5, 0, −0.5)", "valence_spin_splitting_meV": 0, "valence_spin_splitting_coefficient_α_eV_Å": 0, "conduction_spin_splitting_meV": 0, "conduction_spin_splitting_coefficient_α_eV_Å": 0}, "structure": {"cell": {"a": 6.782, "b": 6.847, "c": 8.523, "alpha": 73.05, "beta": 89.74, "gamma": 77.74}, "sites": [["Li", "2i", 0.4532, 0.3535, 0.1729], ["Ca", "1a", 0, 0, 0], ["Ce", "1b", 0, 0, 0.5], ["Br", "2i", 0.0982, 0.2613, 0.1954], ["Br", "2i", 0.1205, 0.2339, 0.684], ["Br", "2i", 0.3818, 0.7515, 0.5407], ["Br", "2i", 0.395, 0.7431, 0.0672]], "relaxed_in": "r²SCAN+rVV10", "starting_structure": "a calculated one from the Alexandria database"}, "ground_state": {"method": "r²SCAN+rVV10", "program": "dft", "energy_above_hull_meV_per_atom": 39, "magnetic_order": "none"}, "notes_on_the_results": {"notes": ["Without the coupling, the conduction edge at the zone-boundary point k = (0.5, 0.5, 0) has three levels within 170 meV. With it, the second pair of levels there lies 133 meV higher than the first, and the third 293 meV higher. The closest fit to one threefold level has a split-off energy of 194 meV, with the reverse of the coupling's sign in p orbitals. That doesn't count as a value, since they may be unrelated f levels of Ce.", "Without the coupling, the valence edge isn't a threefold level that lies clear of the other bands, so it gets no split-off energy.", "The remaining notes are on the crystal's structure and ground state.", "Its Ce comes out tetravalent, with no moment, which is doubtful in a compound without N, O, F or Cl: in our tests Ce was trivalent in all 30 such compounds that had a gap and a measured structure, though most of their formulas ask for that. So the real crystal, if it exists, may have moments on Ce, and then a narrower gap or none, whatever the method's usual error."]}, "run_times": {"this_property": ["r²SCAN single point (12 atoms, 36 k-points): 16 s on 4 vCPUs (Intel Xeon).", "r²SCAN single point (12 atoms, 120 k-points): 10 s on 16 vCPUs (Intel Xeon).", "r²SCAN single point with band energies, 3 runs (12 atoms, 36 k-points): from 10 s (bands at 30 k-points) to 17 s (bands at 106 k-points) on 16 vCPUs (Intel Xeon), summing to 40 s.", "r²SCAN+SOC single point with band energies (12 atoms, 36 k-points, with a search for the band edges over many further k-points): 27 s on 16 vCPUs (Intel Xeon).", "Together these used 22 vCPU-minutes."]}}